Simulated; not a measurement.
{"formula": "KVF6", "space_group": "R-3", "property": "relaxed structure and formation energy", "method": {"name": "r²SCAN", "program": "dft", "known_error": "On oxides and halides in our tests, it missed measured formation enthalpies by 0.07 eV per atom and volumes by 1% on average. Its competing phases and elements may have used any of our builds. Put on one zero, their energies agreed within 0.13 meV per atom in nine of ten, but about one magnetic run in fifty ended in another state."}, "notes": ["The hull is built from a list of measured and predicted phases of these elements, in the same method. Most of those were relaxed by a learned potential and then loosely by DFT, which in a few left the potential's cell as it was.", "In our tests the cohesive energies of 22 transition metals missed by 0.4 eV per atom on average, and a compound carries its elements' errors in proportion.", "The formation energy is relative to bcc K, bcc V and F₂ molecules.", "The gap of a halide in r²SCAN is typically 25 to 35% too narrow, by our tests."], "values": {"formation_energy_eV_per_atom": -3.091, "energy_above_hull_meV_per_atom": 0, "cohesive_energy_eV_per_atom": 4.44, "band_gap_eV": 3.53, "gap_is_direct": false, "least_direct_gap_eV": 3.58, "density_g_per_cm3": 3.04, "volume_Å3_per_atom": 13.92, "magnetic_order": "none", "dimensions_of_bonding": 3, "is_polar": false, "nearest_neighbours_Å": {"V–F": 1.78, "K–F": 2.83}, "neighbours": {"K": "12 F (6 at 2.83 and 6 at 2.94 Å) [distorted KF₁₂ cuboctahedron]", "V": "6 F at 1.78 Å [VF₆ octahedron]", "F": "1 V at 1.78 Å and 2 K at 2.83 and 2.94 Å"}, "shortest_distances_of_other_pairs_Å": {"K–V": 3.6}, "lowest_mixture_of_other_formulas": [{"formula": "VF5", "space_group": "Pnma", "share_of_atoms": 0.5, "formation_energy_eV_per_atom": -2.925, "structure_is_from": "the Materials Project"}, {"formula": "K3VF8", "space_group": "P6_3mc", "share_of_atoms": 0.5, "formation_energy_eV_per_atom": -3.029, "structure_is_by_analogy": true}], "energy_above_that_mixture_meV_per_atom": -114}, "structure": {"cell": {"a": 7.319, "c": 7.202}, "sites": [["K", "3a", 0, 0, 0], ["V", "3b", 0, 0, 0.5], ["F", "18f", 0.0702, 0.2228, 0.6449]], "relaxed_in": "r²SCAN", "before_relaxation": {"source": "a calculated one from the Open Quantum Materials Database", "space_group": "R-3", "cell": {"a": 6.874, "c": 6.692}, "sites": [["K", "3a", 0, 0, 0], ["V", "3b", 0, 0, 0.5], ["F", "18f", 0.0547, 0.2316, 0.6574]]}}, "notes_on_the_results": {"notes": ["DFT reaches this structure both by itself and after a learned potential has taken the relaxation's first steps. No distortion of lower symmetry was looked for, except any that an order of spins or orbitals brings, so the crystal may be unstable against one.", "Another structure of this formula, one built by analogy with a form of KNbF₆, in space group P4_2/mcm, lies 12 meV per atom above the crystal.", "No moments survive from a start with parallel spins.", "The band gap is indirect, from Γ to the zone-boundary point k = (0.5, 0.5, 0). The least direct gap lies at Γ. Here k is in the reciprocal axes of the conventional cell."]}, "run_times": {"relaxation_and_ground_state": ["r²SCAN single point, 3 runs (8 atoms): from 5 s (81 k-points, spin-polarised) to 8 s (325 k-points) on 4 vCPUs, summing to 18 s.", "r²SCAN relaxation, 3 runs (8 atoms): from 7 s (54 k-points, 2 steps) to 19 s (81 k-points, 9 steps) on 4 vCPUs (Intel Xeon), summing to 38 s.", "r²SCAN single point with band energies, 2 runs (8 atoms, 100 k-points): 6 s (bands at 20 k-points) and 16 s (bands at 109 k-points) on 4 vCPUs (Intel Xeon).", "Together these used 5.2 vCPU-minutes."]}}